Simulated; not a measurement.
{"formula": "Na2AgCeBr8", "space_group": "P-1", "property": "refractive index and optical absorption", "method": {"name": "r²SCAN+rVV10 by independent particles, moved to HSE06's gap, without excitons, local fields, phonons or spin–orbit coupling", "program": "dft", "known_error": "We have no test on magnets, and in our tests on 54 other crystals with direct gaps over 1.2 eV, it missed the refractive index measured below the gap by 3% on average."}, "notes": ["The onsets share the error of HSE06's gap. We have no test on such magnets, and in our tests on 44 magnetic insulators of 3d metals HSE06 missed the measured gap by 0.7 eV on average.", "The remaining notes are on the crystal's structure and ground state.", "r²SCAN leaves the 4f electron of trivalent Ce at the Fermi level, which can make an insulator a metal. A partly filled 4f shell has several states in r²SCAN, and a calculation can end in one that is up to 0.1 eV per atom above the lowest.", "Without a U, the gap in r²SCAN+rVV10 of a compound with moments on an open d shell can be several times too narrow.", "r²SCAN+rVV10 can choose the wrong magnetic order, or give one to a crystal that really has none."], "caution": "Some of these results are doubtful; see the notes after them.", "values": {"refractive_index_at_long_wavelengths": 2.14, "electronic_permittivity": 4.58, "refractive_index_at_589_nm": 2.53, "refractive_index_at_589_nm_by_polarisation": {"at 35° from c": 2.04, "at 37° from b": 2.41, "nearly perpendicular to the bc plane": 3.03}, "birefringence_at_long_wavelengths": 0.284, "birefringence_at_589_nm": 0.993, "abbe_number": null, "onset_of_direct_absorption_at_1_per_μm_eV": 1.25, "onset_above_band_gap_eV": 0.09, "onset_of_direct_absorption_at_10_per_μm_eV": 2.18, "direct_absorption_at_589_nm_per_μm": 5.6, "efficiency_of_an_ideal_solar_cell_0.5_μm_thick_by_direct_absorption_percent": 25.6}, "structure": {"cell": {"a": 6.654, "b": 7.976, "c": 8.204, "alpha": 87.16, "beta": 87.44, "gamma": 58.09}, "sites": [["Na", "2i", 0.5026, 0.4982, 0.2364], ["Ag", "1a", 0, 0, 0], ["Ce", "1b", 0, 0, 0.5], ["Br", "2i", 0.0205, 0.2583, 0.2714], ["Br", "2i", 0.0231, 0.2241, 0.7541], ["Br", "2i", 0.454, 0.7815, 0.9905], ["Br", "2i", 0.4878, 0.7574, 0.4892]], "relaxed_in": "r²SCAN+rVV10", "starting_structure": "a calculated one from the Alexandria database"}, "ground_state": {"method": "r²SCAN+rVV10", "program": "dft", "energy_above_hull_meV_per_atom": 36, "magnetic_order": "antiferromagnetic", "kind_of_order_is_decided_in_this_method": false}, "notes_on_the_results": {"notes": ["Every transition is moved up by 0.76 eV, which makes the least direct gap 1.25 eV, as in HSE06. The band gap in HSE06 is 1.17 eV, and without phonons nothing is absorbed between the two.", "The transition across r²SCAN+rVV10's least direct gap is forbidden or nearly so: its Kane energy 2|p|²/m is under 0.01 eV. No transition at that point up to 3.0 eV higher has a mean Kane energy of 1 eV.", "Some polarisation reaches 1 per μm at 1.25 eV, and each has done so by 1.45 eV. But they don't all reach it at once until 1.77 eV.", "Up to 8 eV, the mean ε₂, smoothed by 0.1 eV, has peaks of 1.1 at 1.6 eV, 3.4 at 2.8 eV, 2.1 at 4.4 eV and 2.6 at 6.4 eV.", "Light of 589 nm lies above the direct gap, so the index there is the real part of a complex one, which we haven't tested and which can change fast with the wavelength. The mean index doesn't rise from 656 nm to 486, where it is 2.35 and 2.14, so it has no Abbe number.", "Sunlight (AM1.5G) offers 41.6 mA/cm² above the band gap of 1.17 eV, of which a film 500 nm thick on a mirror, with no reflection at its front, absorbs 32.1 by direct transitions. With only the radiative loss of a perfect absorber with that gap, a film's efficiency would be 25.6%. That is as uncertain as the absorption near the edge.", "The shift exceeds the gap that it corrects, so the strength of the absorption near the edge is uncertain. Where that absorption is strong, the index is uncertain too, even at long wavelengths. In a magnet one shift for all transitions is crude, and those within an ion's own shell, which colour many such crystals, are missing. Local fields would lower the index and the absorption most for light polarised perpendicular to its layers. In our tests on four layered semiconductors, that index less the one within the layers was 0.2 to 0.6 too high, so a large birefringence may be half the real one, and a small one many times too small or of the wrong sign. r²SCAN+rVV10 misplaces the f levels of Ce, so the transitions from or to them are unreliable.", "The remaining notes are on the crystal's structure and ground state.", "The crystal's relaxation moved far from the starting structure.", "The magnetic order is undecided, since the lowest states are too close to rank with confidence.", "The gap depends on the order: in r²SCAN+rVV10 and on the same k-points, another state, with a net moment of 1.0 μB per formula unit, has a gap that is 0.06 eV narrower.", "Its Ce comes out tetravalent, with no moment, which is doubtful in a compound without N, O, F or Cl: in our tests Ce was trivalent in all 30 such compounds that had a gap and a measured structure, though most of their formulas ask for that. So the real crystal, if it exists, may have moments on Ce, and then a narrower gap or none, whatever the method's usual error."]}, "run_times": {"this_property": ["HSE06 single point with band energies (24 atoms, 12 k-points, bands at 4 k-points, spin-polarised): 14 min on 32 vCPUs (Intel Xeon).", "r²SCAN+rVV10 single point with independent-particle optics, 2 runs (24 atoms, 72 k-points, spin-polarised): 2.7 min (1 k-point for the optics, 56 empty bands) and 70 min (153 empty bands, k·p interpolation between the k-points) on 16 vCPUs (Intel Xeon).", "Together these used 27 vCPU-hours."]}}